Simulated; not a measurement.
{"material": "amorphous Si₄₅Al₃₀B₂₅ oxynitride with 19% N", "family": "silicate glasses and oxynitrides", "design": {"base": "Si", "second": "B", "second_percent": 25, "third": "Al", "third_percent": 30, "fourth": null, "fourth_percent": 0, "nitrogen": 19}, "nominal_atomic_percent": {"Al": 11.65, "B": 9.71, "N": 11.62, "O": 49.55, "Si": 17.47}, "method": "One cell of this glass, which learned potentials quenched from the melt and DFT then relaxed. One cell's values scatter about the glass's. Springs kept the hot anions from pairing. So fast a quench leaves more disorder than a real glass has, and the composition may really crystallise or unmix. VASP then calculated the cells in r²SCAN+rVV10 at one k-point, without spin. A cell counts as relaxed if no force is over 0.15 eV/Å. A learned potential proposes how the ions follow a strain or a field, and directions in which it slides are pinned. That can leave one cell's modulus a fifth too high. The moduli are Voigt's averages, an upper bound. Neighbours are counted within 1.32 times the cation's usual distance to its three nearest anions, and their means are over the cations. The mean bond length averages each kind of bond's median. The formation energy is from the elements' crystals and molecules, whose runs had their own cutoff and k-meshes, with no correction. The electrons' responses are plain r²SCAN's. The spectrum is of independent electrons on a finer mesh, with the empty bands raised by HSE06's shift. Tauc's line is fitted where α is 30,000 to 200,000 per cm, and no gap is given where it ends well below the cells' lowest transitions. The index is at 633 nm, from ε∞ in a finite field, with that spectrum's dispersion.", "check_against_measurements": {"summary": "Against measurements on dense films and bulk glasses of oxides and oxynitrides, this method's mean error, and its root-mean-square error in a change, were: density 1% low and 5% (45 cases); Young's modulus 18% low and 21% (29 cases); index 1% high and 3% (34 cases); dielectric constant κ 3% low and 37% (76 cases); Tauc gap 13% low and 23% (31 cases, and 1 with no value). Over amorphous materials of all sorts, they were 1% high and 2% for 50 bond lengths, and 1% high and 13% for 53 coordination numbers. No formation energy or thermal conductivity was compared.", "properties": {"density": {"bar": "met", "least_change_taken_as_resolved": "12%"}, "Young's modulus": {"bar": "missed, with an error in a change of 21% (23% among films), against a bar of 11% and 64% for predicting no change", "least_change_taken_as_resolved": "26%"}, "refractive index": {"bar": "missed, with an error in a change of 4.1% among films, against a bar of 3.5% and 19% for predicting no change", "least_change_taken_as_resolved": "7%"}, "dielectric constant κ": {"bar": "missed, with an error in a change of 37% (45% among films), against a bar of 15% and 90% for predicting no change", "least_change_taken_as_resolved": "57%"}, "Tauc gap": {"bar": "missed, with an error in a change of 23%, against a bar of 9% and 39% for predicting no change", "least_change_taken_as_resolved": "26%"}, "mean bond length": {"bar": "missed, with an error in a change of 2.7% among films, against a bar of 2% and 22% for predicting no change", "least_change_taken_as_resolved": "4%"}, "mean coordination number": {"bar": "missed, with an error in a change of 13% (15% among films), against a bar of 10% and 69% for predicting no change", "least_change_taken_as_resolved": "17%"}}}, "atoms_in_the_cell": {"Al": 12, "B": 10, "N": 12, "O": 51, "Si": 18}, "density_g_per_cm3": 2.407, "youngs_modulus_gpa": 81.628, "mean_coordination": 3.775, "mean_bond_length_angstrom": 1.644, "formation_energy_ev_per_atom": -2.513, "static_dielectric_constant": 5.046, "refractive_index": 1.594, "tauc_gap_ev": 5.572, "bulk_modulus_gpa": 58.384, "shear_modulus_gpa": 32.213, "electronic_dielectric_constant": 2.501, "hse06_gap_between_levels_at_gamma_ev": 5.09, "failures": [], "structure_from_the_learned_potential": {"cubic_cell_side_angstrom": 11.029, "positions_angstrom": {"Al": [[5.305, 6.798, 1.465], [8.56, 5.286, 0.249], [9.274, 11.02, 4.37], [5.944, 0.209, 4.041], [0.085, 8.707, 7.904], [4.296, 1.91, 0.823], [5.765, 10.67, 8.294], [0.238, 4.478, 4.409], [0.339, 7.075, 0.002], [8.597, 5.808, 5.508], [10.876, 4.017, 9.933], [7.523, 2.014, 2.142]], "B": [[0.156, 4.856, 1.494], [9.372, 8.498, 9.538], [5.409, 2.836, 4.068], [8.636, 8.498, 5.0], [9.426, 3.657, 2.251], [1.376, 0.262, 7.391], [8.001, 8.039, 0.712], [3.876, 4.758, 4.631], [4.383, 6.603, 6.344], [6.864, 8.376, 3.037]], "N": [[9.057, 9.774, 5.647], [7.727, 8.876, 1.857], [10.515, 5.376, 0.25], [6.707, 9.514, 7.139], [10.511, 4.418, 2.683], [7.262, 8.511, 4.431], [7.63, 0.372, 3.247], [3.747, 4.921, 9.973], [8.149, 4.057, 1.677], [9.441, 7.349, 5.013], [8.578, 0.463, 0.673], [8.229, 3.272, 7.51]], "O": [[4.273, 6.366, 7.686], [4.812, 7.26, 10.855], [10.483, 4.544, 8.333], [6.152, 1.532, 0.89], [3.667, 1.952, 10.085], [2.173, 10.768, 10.506], [3.732, 5.773, 5.486], [1.501, 9.912, 1.986], [3.532, 6.09, 1.463], [0.556, 8.617, 4.025], [7.612, 5.339, 4.179], [5.187, 10.072, 4.962], [0.424, 0.943, 0.99], [3.902, 3.438, 1.447], [5.06, 7.655, 5.87], [3.472, 3.647, 7.955], [2.988, 4.635, 3.61], [10.656, 7.954, 9.582], [6.148, 1.25, 7.618], [6.605, 3.077, 3.331], [0.585, 7.771, 6.603], [7.69, 6.735, 0.799], [8.06, 5.055, 9.665], [9.258, 9.053, 8.247], [8.524, 8.584, 10.558], [1.116, 3.056, 4.866], [1.511, 4.682, 1.422], [10.212, 1.346, 4.629], [0.849, 10.207, 7.983], [1.442, 3.36, 9.935], [4.921, 3.876, 4.764], [7.549, 1.976, 9.695], [9.909, 10.179, 2.774], [4.959, 1.591, 3.988], [6.481, 10.621, 9.949], [2.001, 7.031, 10.545], [4.099, 10.565, 8.701], [3.194, 0.808, 1.557], [5.954, 4.443, 8.266], [2.097, 1.135, 8.193], [1.268, 0.542, 6.052], [9.97, 2.684, 10.67], [7.873, 5.882, 7.089], [0.809, 6.078, 4.597], [5.814, 5.306, 2.172], [9.455, 2.221, 2.21], [8.595, 0.497, 7.713], [9.878, 4.497, 5.682], [5.635, 7.986, 2.676], [10.874, 8.002, 1.417], [10.747, 2.332, 6.973]], "Si": [[0.392, 1.823, 5.576], [7.151, 0.802, 10.699], [7.6, 1.787, 8.047], [9.866, 3.658, 7.147], [6.051, 8.898, 5.666], [4.444, 4.922, 8.387], [8.398, 10.397, 2.018], [8.328, 10.019, 7.155], [3.444, 6.393, 10.802], [0.128, 7.429, 5.096], [0.243, 9.076, 2.533], [3.015, 0.481, 9.34], [7.542, 4.739, 8.177], [7.06, 4.678, 2.878], [3.013, 4.622, 2.018], [1.854, 0.12, 1.02], [10.002, 1.548, 0.729], [2.937, 3.455, 9.497]]}}, "structure_relaxed_by_dft": {"cubic_cell_side_angstrom": 10.986, "positions_angstrom": {"Al": [[5.397, 6.747, 1.397], [8.465, 5.269, 0.257], [9.226, 0.025, 4.358], [5.889, 0.164, 3.991], [0.098, 8.631, 7.886], [4.292, 1.914, 0.814], [5.753, 10.628, 8.245], [0.283, 4.441, 4.386], [0.351, 7.046, 0.014], [8.6, 5.796, 5.482], [10.829, 4.014, 9.922], [7.482, 2.019, 2.152]], "B": [[0.131, 4.876, 1.507], [9.322, 8.433, 9.489], [5.357, 2.798, 4.065], [8.635, 8.471, 4.973], [9.38, 3.632, 2.251], [1.356, 0.23, 7.362], [7.901, 7.993, 0.69], [3.835, 4.728, 4.608], [4.321, 6.591, 6.317], [6.85, 8.322, 3.033]], "N": [[9.065, 9.745, 5.622], [7.711, 8.823, 1.843], [10.42, 5.377, 0.267], [6.707, 9.478, 7.107], [10.478, 4.366, 2.682], [7.258, 8.479, 4.419], [7.586, 0.355, 3.217], [3.75, 4.911, 9.932], [8.101, 4.046, 1.692], [9.441, 7.323, 4.965], [8.577, 0.421, 0.635], [8.208, 3.282, 7.472]], "O": [[4.143, 6.368, 7.658], [4.836, 7.25, 10.771], [10.437, 4.571, 8.332], [6.143, 1.528, 0.893], [3.665, 1.941, 10.035], [2.16, 10.729, 10.462], [3.7, 5.754, 5.448], [1.51, 9.87, 1.979], [3.561, 6.101, 1.439], [0.599, 8.597, 4.032], [7.579, 5.312, 4.193], [5.143, 10.01, 4.952], [0.448, 0.966, 1.016], [3.837, 3.436, 1.393], [5.072, 7.598, 5.865], [3.425, 3.629, 7.916], [2.961, 4.604, 3.575], [10.613, 7.903, 9.554], [6.142, 1.252, 7.57], [6.584, 3.044, 3.367], [0.606, 7.675, 6.603], [7.49, 6.695, 0.785], [7.957, 5.032, 9.639], [9.232, 9.001, 8.206], [8.452, 8.473, 10.489], [1.154, 3.022, 4.857], [1.494, 4.787, 1.41], [10.11, 1.412, 4.656], [0.843, 10.135, 7.976], [1.435, 3.355, 9.937], [4.864, 3.83, 4.766], [7.513, 1.995, 9.661], [9.883, 10.144, 2.78], [4.908, 1.554, 3.941], [6.466, 10.581, 9.901], [2.003, 7.022, 10.486], [4.09, 10.518, 8.651], [3.228, 0.788, 1.553], [5.903, 4.478, 8.124], [2.081, 1.121, 8.143], [1.212, 0.496, 6.021], [9.922, 2.684, 10.646], [7.901, 5.9, 7.07], [0.84, 6.048, 4.538], [5.747, 5.239, 2.198], [9.384, 2.191, 2.204], [8.591, 0.505, 7.703], [9.882, 4.494, 5.667], [5.634, 7.918, 2.658], [10.824, 7.969, 1.426], [10.745, 2.351, 6.99]], "Si": [[0.387, 1.819, 5.577], [7.141, 0.801, 10.653], [7.588, 1.797, 8.014], [9.851, 3.673, 7.137], [6.038, 8.85, 5.649], [4.387, 4.921, 8.33], [8.381, 10.342, 2.001], [8.322, 9.989, 7.118], [3.459, 6.4, 10.743], [0.169, 7.389, 5.076], [0.258, 9.04, 2.541], [3.006, 0.478, 9.292], [7.496, 4.75, 8.126], [7.01, 4.646, 2.902], [3.001, 4.652, 1.986], [1.87, 0.124, 1.026], [9.97, 1.533, 0.732], [2.926, 3.45, 9.475]]}}, "run_times": ["melt and quench on the learned potential PET-MAD-S 1.6 (with VASP's single points, to correct its pressure), 6 runs (103 atoms): 2,671 to 11,131 s each on 4 vCPUs (AMD EPYC, Intel Xeon).", "r²SCAN+rVV10 relaxation in VASP, 6 runs (103 atoms): 228 to 534 s each on 16 vCPUs (AMD EPYC, Intel Xeon).", "r²SCAN response to a field in VASP, 4 runs (103 atoms): 458 to 1,554 s each on 16 vCPUs (AMD EPYC, Intel Xeon).", "r²SCAN+rVV10 force constants in VASP, 4 runs (103 atoms): 311 to 730 s each on 16 vCPUs (AMD EPYC, Intel Xeon).", "r²SCAN+rVV10 elastic constants in VASP, 6 runs (103 atoms): 590 to 825 s each on 16 vCPUs (AMD EPYC, Intel Xeon).", "HSE06 levels in VASP, 4 runs (103 atoms): 96 to 198 s each on 16 vCPUs (AMD EPYC, Intel Xeon).", "r²SCAN optical spectrum in VASP, 4 runs (103 atoms): 371 to 855 s each on 16 vCPUs (AMD EPYC, Intel Xeon).", "r²SCAN response to a field in VASP (again, by damped steps, as the Born charges had missed their sum rule) (103 atoms): 1,775 s on 16 vCPUs (AMD EPYC)."]}